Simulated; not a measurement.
{"formula": "Tl2Np2HfS6", "space_group": "C2/m", "property": "relaxed structure and formation energy", "method": {"name": "r²SCAN+rVV10", "program": "dft", "known_error": "On compounds of Pa to Cm in our tests, with or without rVV10, it missed over 50 measured formation enthalpies by 0.07 to 0.08 eV per atom and 147 volumes by 2.2% on average."}, "notes": ["A learned potential took the relaxation's first steps, and DFT finished it. No distortion of lower symmetry was looked for, except any that an order of spins or orbitals brings, so the crystal may be unstable against one.", "The values with spin–orbit coupling rest on a further run, with no atom moved and the spins started along c. All the others leave it out. With Pa to Cm we haven't tested the coupling's effect on the formation energy against measurement, and it can differ much between functionals and between programs.", "The hull is built from a list of measured and predicted phases of these elements, in the same method. Most of those were relaxed by a learned potential and then loosely by DFT, which in a few left the potential's cell as it was.", "In our tests the cohesive energies of 22 transition metals missed by 0.4 eV per atom on average, and a compound carries its elements' errors in proportion.", "In our tests the cohesive energies of Th to Cm missed by up to 1 eV per atom.", "Without spin–orbit coupling, which lowers free atoms of Tl, Pb, Bi and Po, the cohesive energy is too high.", "A label such as S1 counts that element's sites, in the structure's order.", "Our list of phases has no other structure of this formula, so none was compared.", "A partly filled 5f shell has several states in r²SCAN, and a calculation can end in one that is up to 0.1 eV per atom above the lowest, with another gap and another ranking of the magnetic orders.", "The moments on neptunium are the spins alone, without the orbital moment, which opposes the spin and is usually as large or larger. The real moments on neptunium, and their order, may be quite different, or they may vanish.", "Neptunium has no stable isotope, so this crystal is radioactive.", "With spin–orbit coupling a gap in r²SCAN+rVV10 is usually too narrow, so it needn't be nearer the real one than the gap without.", "r²SCAN+rVV10 can choose the wrong magnetic order, or give one to a crystal that really has none."], "values": {"formation_energy_eV_per_atom": -1.561, "energy_above_hull_meV_per_atom": 51, "cohesive_energy_eV_per_atom": 5.17, "band_gap_eV": 1.04, "gap_is_direct": false, "least_direct_gap_eV": 1.11, "density_g_per_cm3": 6.89, "volume_Å3_per_atom": 27.46, "magnetic_order": "antiferromagnetic", "kind_of_order_is_decided_in_this_method": true, "net_moment_μB_per_formula_unit": 0.0, "formation_energy_with_spin_orbit_eV_per_atom": -1.499, "band_gap_with_spin_orbit_eV": 0.84, "dimensions_of_bonding": 3, "is_polar": false, "nearest_neighbours_Å": {"Hf–S": 2.57, "Np–S": 2.79, "Tl–S": 3.15}, "neighbours": {"Tl": "6 S (2 at 3.15, 2 at 3.18 and 2 at 3.28 Å) [TlS₆ octahedron, angles 71 to 105°]", "Np": "6 S (4 at 2.79 and 2 at 2.80 Å) [NpS₆ octahedron, angles 80 to 96°]", "Hf": "6 S at 2.57 Å [HfS₆ octahedron]", "S1": "1 Hf at 2.57 Å, 2 Np at 2.80 Å and 2 Tl at 3.15 Å", "S2": "1 Hf at 2.57 Å, 2 Np at 2.79 Å and 2 Tl at 3.18 and 3.28 Å"}, "shortest_distances_of_other_pairs_Å": {"Tl–Tl": 3.92, "Np–Np": 3.93, "Np–Hf": 3.95}, "lowest_mixture_of_other_formulas": [{"formula": "Tl2HfS3", "space_group": "P2_1/m", "share_of_atoms": 0.545, "formation_energy_eV_per_atom": -1.174, "structure_is_by_analogy": true}, {"formula": "Np2S3", "space_group": "Pnma", "share_of_atoms": 0.455, "formation_energy_eV_per_atom": -2.137, "structure_is_from": "the Materials Project"}], "energy_above_that_mixture_meV_per_atom": 51}, "structure": {"cell": {"a": 6.901, "b": 11.837, "c": 7.758, "beta": 107.58}, "sites": [["Tl", "4g", 0, 0.1713, 0], ["Np", "4h", 0, 0.3339, 0.5], ["Hf", "2c", 0, 0, 0.5], ["S", "4i", 0.2377, 0, 0.3008], ["S", "8j", 0.2219, 0.1545, 0.6957]], "relaxed_in": "r²SCAN+rVV10", "before_relaxation": {"source": "a calculated one from the Alexandria database", "space_group": "C2/m", "cell": {"a": 6.798, "b": 11.705, "c": 7.941, "beta": 106.75}, "sites": [["Tl", "4g", 0, 0.1691, 0], ["Np", "4h", 0, 0.3336, 0.5], ["Hf", "2c", 0, 0, 0.5], ["S", "4i", 0.2472, 0, 0.3068], ["S", "8j", 0.2225, 0.1577, 0.6908]]}}, "notes_on_the_results": {"notes": ["Through its 6 S, Tl shares edges with 3 Tl, 4 Np and 2 Hf, and corners with 4 Np and 2 Hf. Through its 6 S, Np shares edges with 4 Tl, 3 Np and 3 Hf, and corners with 4 Tl. Through its 6 S, Hf shares edges with 4 Tl and 6 Np, and corners with 4 Tl.", "The formation energy is relative to hcp Tl, α-Np, hcp Hf and orthorhombic S₈.", "Its gap is called direct or indirect in the zone of the magnetic cell, which is twice as large as the crystal's primitive cell and folds its bands. r²SCAN puts the filled 5f levels of neptunium too high and the empty ones too low, so the real gap may be much wider than r²SCAN's."]}, "run_times": {"relaxation_and_ground_state": ["The learned potential PET-OMat, first guess at the structure, which DFT may not use (11 atoms): 6 s on 4 vCPUs (AMD EPYC).", "r²SCAN+rVV10 single point, 2 runs (11 atoms, spin-polarised): 78 s (45 k-points, light settings) and 9.0 min (32 k-points) on 4 vCPUs (Intel Xeon).", "r²SCAN+rVV10 single point, 15 runs (spin-polarised): from 13 s (22 atoms, 30 k-points, light settings) to 8.3 min (11 atoms, 192 k-points) on 16 vCPUs, summing to 32 min.", "r²SCAN+rVV10 relaxation, with its SCF unconverged, 4 runs (spin-polarised): from 2.2 min (11 atoms, 63 k-points) to 4.8 min (22 atoms, 90 k-points) on 16 vCPUs, summing to 14 min.", "r²SCAN+rVV10 relaxation (11 atoms, 63 k-points, spin-polarised, 9 steps): 13 min on 16 vCPUs (Intel Xeon).", "r²SCAN+rVV10 relaxation, 3 runs (spin-polarised): from 5.6 min (11 atoms, 180 k-points, 2 steps) to 36 min (22 atoms, 90 k-points, 4 steps) on 32 vCPUs (Intel Xeon), summing to 48 min.", "r²SCAN+rVV10 single point, with its SCF unconverged, 2 runs (11 atoms, spin-polarised, light settings): 4.7 min (45 k-points) and 4.7 min (48 k-points) on 4 vCPUs (Intel Xeon).", "r²SCAN+rVV10 single point, with its SCF unconverged, 2 runs (11 atoms, spin-polarised, light settings): 53 s (60 k-points) and 2.6 min (4×4×4 k-mesh) on 16 vCPUs.", "r²SCAN+rVV10 single point with band energies, with its SCF unconverged, 6 runs (22 atoms, 90 k-points, spin-polarised): from 7.9 min (bands at 60 k-points) to 30 min (bands at 94 k-points) on 16 vCPUs, summing to 93 min.", "r²SCAN+rVV10 single point with band energies, 3 runs (22 atoms, 90 k-points, spin-polarised): from 14 min (bands at 60 k-points) to 20 min (bands at 94 k-points) on 32 vCPUs (Intel Xeon), summing to 50 min.", "r²SCAN+rVV10 single point with band energies (22 atoms, 12 k-points, bands at 13 k-points, spin-polarised): 3.1 min on 16 vCPUs (AMD EPYC).", "r²SCAN+rVV10+SOC single point with band energies, 2 runs (22 atoms, 12 k-points): 19 min (bands at 13 k-points) and 55 min (with a search for the band edges over many further k-points) on 16 vCPUs (AMD EPYC).", "Together these used 116 vCPU-hours."]}}